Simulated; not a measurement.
{"series": "Gases splitting across Si–CH₃ in organosilicate glass (SiCOH) with one methyl group to three Si", "what_changes": "the gas", "about": "These values are gathered from the members' own records, and the series may have further members that aren't given here. A pair of members is compared in the methods that have both. The methods disagree on it if two put it in opposite orders, each by more than any stated margin, and it's otherwise too close to tell if one is within that margin. Signs are counted likewise. A percentage is null where the mean size is within the margin. Agreement between methods doesn't show that they're right.", "quantities": [{"quantity": "the lowest top over the free gas, in eV", "methods_and_checks": ["Plane-wave PAW DFT in VASP 6.6.1, at Γ, in periodic amorphous cells with no surface, which a learned potential quenched or annealed and DFT relaxed. The learned potential PET-MAD searched the bonds, and r²SCAN+rVV10 repeated a few. The other methods are single points at its structures. A molecule H–Y splits across a bond M–X, to give M–Y and X–H. It reacts, with no second one to help it, and energies have no zero-point term. A top is a path's highest saddle, and its barrier counts from the lowest minimum found before it, inside the film. A lowest value is among the few bonds that DFT repeated, and a typical one is a mean over about three near the potential's median. Energies over the free gas include the strain of making room in a cell of fixed volume, which a surface would spare, and which can outweigh the bonds' own energies in a dense film or for a large molecule. At a metal, Y usually ends among several cations, of which M is only one and needn't be the nearest, so a film's different bonds can give much the same products. In a silicate X may have no second Si, so that the reaction there cuts no bridge between two Si. These reactions missed our thin check against measurements: the lowest energies of reaction were about 1.1 eV (530%) too low, the measured ones lay between our lowest and typical ones, and one of three orders was wrong. In small molecules all four functionals put such tops about 0.2 eV (15%) under CCSD(T)'s, so their agreement doesn't bound the error. A typical value is also unsure by about 0.2 eV (11 to 27%), from the choice of bonds. In films with a metal, a harder search moved values by up to 0.4 eV (about half their size), and a large molecule's typical ones by far more."], "members": [{"member": "H₂", "r²SCAN+rVV10": 2.76, "r²SCAN": 2.83, "rev-vdW-DF2": 2.75, "PBE0-D3(BJ)": 2.77}, {"member": "NH₃", "r²SCAN+rVV10": 1.83, "r²SCAN": 2.04, "rev-vdW-DF2": 1.88, "PBE0-D3(BJ)": 1.89}, {"member": "H₂O", "r²SCAN+rVV10": 1.4, "r²SCAN": 1.6, "rev-vdW-DF2": 1.38, "PBE0-D3(BJ)": 1.54}, {"member": "CH₃OH", "r²SCAN+rVV10": 1.23, "r²SCAN": 1.55, "rev-vdW-DF2": 1.28, "PBE0-D3(BJ)": 1.35}, {"member": "HF", "r²SCAN+rVV10": 1.22, "r²SCAN": 1.34, "rev-vdW-DF2": 1.27, "PBE0-D3(BJ)": 1.38}, {"member": "H₂S", "r²SCAN+rVV10": 1.98, "r²SCAN": 2.24, "rev-vdW-DF2": 1.9, "PBE0-D3(BJ)": 2.02}, {"member": "HCl", "r²SCAN+rVV10": 1.49, "r²SCAN": 1.7, "rev-vdW-DF2": 1.47, "PBE0-D3(BJ)": 1.59}, {"member": "HBr", "r²SCAN+rVV10": 1.31, "r²SCAN": 1.55, "rev-vdW-DF2": 1.3, "PBE0-D3(BJ)": 1.37}], "agreement": {"margin": 0.1, "all methods": {"on_each_member's_sign": {"agree": 8, "disagree": 0}, "on_each_pair's_order": {"agree": 21, "disagree": 0, "too_close_to_tell": 7}}, "r²SCAN against r²SCAN+rVV10": {"on_each_member's_sign": {"agree": 8, "disagree": 0}, "on_each_pair's_order": {"agree": 22, "disagree": 0, "too_close_to_tell": 6}, "mean_difference": 0.204, "mean_absolute_difference_as_percent_of_the_mean_size": 12.3, "mean_absolute_difference_in_changes_between_members_as_percent_of_their_mean_size": 15.9}, "rev-vdW-DF2 against r²SCAN+rVV10": {"on_each_member's_sign": {"agree": 8, "disagree": 0}, "on_each_pair's_order": {"agree": 21, "disagree": 0, "too_close_to_tell": 7}, "mean_difference": 0.00125, "mean_absolute_difference_as_percent_of_the_mean_size": 2.2, "mean_absolute_difference_in_changes_between_members_as_percent_of_their_mean_size": 9.1}, "PBE0-D3(BJ) against r²SCAN+rVV10": {"on_each_member's_sign": {"agree": 8, "disagree": 0}, "on_each_pair's_order": {"agree": 23, "disagree": 0, "too_close_to_tell": 5}, "mean_difference": 0.0863, "mean_absolute_difference_as_percent_of_the_mean_size": 5.2, "mean_absolute_difference_in_changes_between_members_as_percent_of_their_mean_size": 10.9}}}, {"quantity": "the barrier at the bond with the lowest top, in eV", "methods_and_checks": ["Plane-wave PAW DFT in VASP 6.6.1, at Γ, in periodic amorphous cells with no surface, which a learned potential quenched or annealed and DFT relaxed. The learned potential PET-MAD searched the bonds, and r²SCAN+rVV10 repeated a few. The other methods are single points at its structures. A molecule H–Y splits across a bond M–X, to give M–Y and X–H. It reacts, with no second one to help it, and energies have no zero-point term. A top is a path's highest saddle, and its barrier counts from the lowest minimum found before it, inside the film. A lowest value is among the few bonds that DFT repeated, and a typical one is a mean over about three near the potential's median. Energies over the free gas include the strain of making room in a cell of fixed volume, which a surface would spare, and which can outweigh the bonds' own energies in a dense film or for a large molecule. At a metal, Y usually ends among several cations, of which M is only one and needn't be the nearest, so a film's different bonds can give much the same products. In a silicate X may have no second Si, so that the reaction there cuts no bridge between two Si. These reactions missed our thin check against measurements: the lowest energies of reaction were about 1.1 eV (530%) too low, the measured ones lay between our lowest and typical ones, and one of three orders was wrong. In small molecules all four functionals put such tops about 0.2 eV (15%) under CCSD(T)'s, so their agreement doesn't bound the error. A typical value is also unsure by about 0.2 eV (11 to 27%), from the choice of bonds. In films with a metal, a harder search moved values by up to 0.4 eV (about half their size), and a large molecule's typical ones by far more."], "members": [{"member": "H₂", "r²SCAN+rVV10": 2.54, "r²SCAN": 2.52, "rev-vdW-DF2": 2.5, "PBE0-D3(BJ)": 2.57}, {"member": "NH₃", "r²SCAN+rVV10": 1.9, "r²SCAN": 1.87, "rev-vdW-DF2": 1.91, "PBE0-D3(BJ)": 1.88}, {"member": "H₂O", "r²SCAN+rVV10": 1.81, "r²SCAN": 1.88, "rev-vdW-DF2": 1.76, "PBE0-D3(BJ)": 1.93}, {"member": "CH₃OH", "r²SCAN+rVV10": 1.78, "r²SCAN": 1.79, "rev-vdW-DF2": 1.77, "PBE0-D3(BJ)": 1.84}, {"member": "HF", "r²SCAN+rVV10": 1.64, "r²SCAN": 1.65, "rev-vdW-DF2": 1.64, "PBE0-D3(BJ)": 1.73}, {"member": "H₂S", "r²SCAN+rVV10": 2.42, "r²SCAN": 2.45, "rev-vdW-DF2": 2.37, "PBE0-D3(BJ)": 2.5}, {"member": "HCl", "r²SCAN+rVV10": 1.95, "r²SCAN": 1.94, "rev-vdW-DF2": 1.89, "PBE0-D3(BJ)": 2.02}, {"member": "HBr", "r²SCAN+rVV10": 1.71, "r²SCAN": 1.7, "rev-vdW-DF2": 1.67, "PBE0-D3(BJ)": 1.78}], "agreement": {"margin": 0.1, "all methods": {"on_each_member's_sign": {"agree": 8, "disagree": 0}, "on_each_pair's_order": {"agree": 18, "disagree": 0, "too_close_to_tell": 10}}, "r²SCAN against r²SCAN+rVV10": {"on_each_member's_sign": {"agree": 8, "disagree": 0}, "on_each_pair's_order": {"agree": 19, "disagree": 0, "too_close_to_tell": 9}, "mean_difference": 0.00625, "mean_absolute_difference_as_percent_of_the_mean_size": 1.2, "mean_absolute_difference_in_changes_between_members_as_percent_of_their_mean_size": 9.9}, "rev-vdW-DF2 against r²SCAN+rVV10": {"on_each_member's_sign": {"agree": 8, "disagree": 0}, "on_each_pair's_order": {"agree": 22, "disagree": 0, "too_close_to_tell": 6}, "mean_difference": -0.03, "mean_absolute_difference_as_percent_of_the_mean_size": 1.7, "mean_absolute_difference_in_changes_between_members_as_percent_of_their_mean_size": 8.2}, "PBE0-D3(BJ) against r²SCAN+rVV10": {"on_each_member's_sign": {"agree": 8, "disagree": 0}, "on_each_pair's_order": {"agree": 18, "disagree": 0, "too_close_to_tell": 10}, "mean_difference": 0.0625, "mean_absolute_difference_as_percent_of_the_mean_size": 3.4, "mean_absolute_difference_in_changes_between_members_as_percent_of_their_mean_size": 12.8}}}, {"quantity": "the lowest energy of reaction, in eV", "methods_and_checks": ["Plane-wave PAW DFT in VASP 6.6.1, at Γ, in periodic amorphous cells with no surface, which a learned potential quenched or annealed and DFT relaxed. The learned potential PET-MAD searched the bonds, and r²SCAN+rVV10 repeated a few. The other methods are single points at its structures. A molecule H–Y splits across a bond M–X, to give M–Y and X–H. It reacts, with no second one to help it, and energies have no zero-point term. A top is a path's highest saddle, and its barrier counts from the lowest minimum found before it, inside the film. A lowest value is among the few bonds that DFT repeated, and a typical one is a mean over about three near the potential's median. Energies over the free gas include the strain of making room in a cell of fixed volume, which a surface would spare, and which can outweigh the bonds' own energies in a dense film or for a large molecule. At a metal, Y usually ends among several cations, of which M is only one and needn't be the nearest, so a film's different bonds can give much the same products. In a silicate X may have no second Si, so that the reaction there cuts no bridge between two Si. These reactions missed our thin check against measurements: the lowest energies of reaction were about 1.1 eV (530%) too low, the measured ones lay between our lowest and typical ones, and one of three orders was wrong. In small molecules all four functionals put such tops about 0.2 eV (15%) under CCSD(T)'s, so their agreement doesn't bound the error. A typical value is also unsure by about 0.2 eV (11 to 27%), from the choice of bonds. In films with a metal, a harder search moved values by up to 0.4 eV (about half their size), and a large molecule's typical ones by far more."], "members": [{"member": "H₂", "r²SCAN+rVV10": -0.12, "r²SCAN": -0.31, "rev-vdW-DF2": -0.16, "PBE0-D3(BJ)": -0.17}, {"member": "NH₃", "r²SCAN+rVV10": -0.86, "r²SCAN": -0.89, "rev-vdW-DF2": -0.8, "PBE0-D3(BJ)": -0.79}, {"member": "H₂O", "r²SCAN+rVV10": -1.43, "r²SCAN": -1.52, "rev-vdW-DF2": -1.35, "PBE0-D3(BJ)": -1.3}, {"member": "CH₃OH", "r²SCAN+rVV10": -1.41, "r²SCAN": -1.34, "rev-vdW-DF2": -1.3, "PBE0-D3(BJ)": -1.27}, {"member": "HF", "r²SCAN+rVV10": -1.66, "r²SCAN": -1.77, "rev-vdW-DF2": -1.5, "PBE0-D3(BJ)": -1.48}, {"member": "H₂S", "r²SCAN+rVV10": -0.68, "r²SCAN": -0.64, "rev-vdW-DF2": -0.64, "PBE0-D3(BJ)": -0.7}, {"member": "HCl", "r²SCAN+rVV10": -1.03, "r²SCAN": -1.04, "rev-vdW-DF2": -0.95, "PBE0-D3(BJ)": -0.98}, {"member": "HBr", "r²SCAN+rVV10": -1.01, "r²SCAN": -0.97, "rev-vdW-DF2": -0.94, "PBE0-D3(BJ)": -0.99}], "agreement": {"margin": 0.1, "all methods": {"on_each_member's_sign": {"agree": 8, "disagree": 0}, "on_each_pair's_order": {"agree": 24, "disagree": 0, "too_close_to_tell": 4}}, "r²SCAN against r²SCAN+rVV10": {"on_each_member's_sign": {"agree": 8, "disagree": 0}, "on_each_pair's_order": {"agree": 25, "disagree": 0, "too_close_to_tell": 3}, "mean_difference": -0.035, "mean_absolute_difference_as_percent_of_the_mean_size": 7.1, "mean_absolute_difference_in_changes_between_members_as_percent_of_their_mean_size": 18.4}, "rev-vdW-DF2 against r²SCAN+rVV10": {"on_each_member's_sign": {"agree": 8, "disagree": 0}, "on_each_pair's_order": {"agree": 26, "disagree": 0, "too_close_to_tell": 2}, "mean_difference": 0.07, "mean_absolute_difference_as_percent_of_the_mean_size": 7.8, "mean_absolute_difference_in_changes_between_members_as_percent_of_their_mean_size": 11.2}, "PBE0-D3(BJ) against r²SCAN+rVV10": {"on_each_member's_sign": {"agree": 8, "disagree": 0}, "on_each_pair's_order": {"agree": 25, "disagree": 0, "too_close_to_tell": 3}, "mean_difference": 0.065, "mean_absolute_difference_as_percent_of_the_mean_size": 8.0, "mean_absolute_difference_in_changes_between_members_as_percent_of_their_mean_size": 17.0}}}, {"quantity": "a typical top over the free gas, in eV", "methods_and_checks": ["Plane-wave PAW DFT in VASP 6.6.1, at Γ, in periodic amorphous cells with no surface, which a learned potential quenched or annealed and DFT relaxed. The learned potential PET-MAD searched the bonds, and r²SCAN+rVV10 repeated a few. The other methods are single points at its structures. A molecule H–Y splits across a bond M–X, to give M–Y and X–H. It reacts, with no second one to help it, and energies have no zero-point term. A top is a path's highest saddle, and its barrier counts from the lowest minimum found before it, inside the film. A lowest value is among the few bonds that DFT repeated, and a typical one is a mean over about three near the potential's median. Energies over the free gas include the strain of making room in a cell of fixed volume, which a surface would spare, and which can outweigh the bonds' own energies in a dense film or for a large molecule. At a metal, Y usually ends among several cations, of which M is only one and needn't be the nearest, so a film's different bonds can give much the same products. In a silicate X may have no second Si, so that the reaction there cuts no bridge between two Si. These reactions missed our thin check against measurements: the lowest energies of reaction were about 1.1 eV (530%) too low, the measured ones lay between our lowest and typical ones, and one of three orders was wrong. In small molecules all four functionals put such tops about 0.2 eV (15%) under CCSD(T)'s, so their agreement doesn't bound the error. A typical value is also unsure by about 0.2 eV (11 to 27%), from the choice of bonds. In films with a metal, a harder search moved values by up to 0.4 eV (about half their size), and a large molecule's typical ones by far more."], "members": [{"member": "H₂", "note": "It's over 3 bonds.", "r²SCAN+rVV10": 2.92, "r²SCAN": 3.01, "rev-vdW-DF2": 2.93, "PBE0-D3(BJ)": 2.94}, {"member": "NH₃", "note": "It's over 3 bonds.", "r²SCAN+rVV10": 2.1, "r²SCAN": 2.31, "rev-vdW-DF2": 2.04, "PBE0-D3(BJ)": 2.17}, {"member": "H₂O", "note": "It's over 3 bonds.", "r²SCAN+rVV10": 1.71, "r²SCAN": 1.88, "rev-vdW-DF2": 1.74, "PBE0-D3(BJ)": 1.86}, {"member": "CH₃OH", "note": "It's over 3 bonds.", "r²SCAN+rVV10": 1.54, "r²SCAN": 1.87, "rev-vdW-DF2": 1.59, "PBE0-D3(BJ)": 1.7}, {"member": "HF", "note": "It's over 3 bonds.", "r²SCAN+rVV10": 1.38, "r²SCAN": 1.5, "rev-vdW-DF2": 1.41, "PBE0-D3(BJ)": 1.56}, {"member": "H₂S", "note": "It's over 3 bonds. A doubt at one of them: At the top, the reacting atoms have a second imaginary vibration, of 255 cm⁻¹, so a lower structure may lie near.", "r²SCAN+rVV10": 2.34, "r²SCAN": 2.62, "rev-vdW-DF2": 2.37, "PBE0-D3(BJ)": 2.38}, {"member": "HCl", "note": "It's over 3 bonds.", "r²SCAN+rVV10": 1.71, "r²SCAN": 1.96, "rev-vdW-DF2": 1.74, "PBE0-D3(BJ)": 1.82}, {"member": "HBr", "note": "It's over 3 bonds.", "r²SCAN+rVV10": 1.7, "r²SCAN": 1.99, "rev-vdW-DF2": 1.73, "PBE0-D3(BJ)": 1.78}], "agreement": {"margin": 0.1, "all methods": {"on_each_member's_sign": {"agree": 8, "disagree": 0}, "on_each_pair's_order": {"agree": 22, "disagree": 0, "too_close_to_tell": 6}}, "r²SCAN against r²SCAN+rVV10": {"on_each_member's_sign": {"agree": 8, "disagree": 0}, "on_each_pair's_order": {"agree": 23, "disagree": 0, "too_close_to_tell": 5}, "mean_difference": 0.218, "mean_absolute_difference_as_percent_of_the_mean_size": 11.3, "mean_absolute_difference_in_changes_between_members_as_percent_of_their_mean_size": 18.1}, "rev-vdW-DF2 against r²SCAN+rVV10": {"on_each_member's_sign": {"agree": 8, "disagree": 0}, "on_each_pair's_order": {"agree": 25, "disagree": 0, "too_close_to_tell": 3}, "mean_difference": 0.0188, "mean_absolute_difference_as_percent_of_the_mean_size": 1.8, "mean_absolute_difference_in_changes_between_members_as_percent_of_their_mean_size": 5.4}, "PBE0-D3(BJ) against r²SCAN+rVV10": {"on_each_member's_sign": {"agree": 8, "disagree": 0}, "on_each_pair's_order": {"agree": 24, "disagree": 0, "too_close_to_tell": 4}, "mean_difference": 0.101, "mean_absolute_difference_as_percent_of_the_mean_size": 5.3, "mean_absolute_difference_in_changes_between_members_as_percent_of_their_mean_size": 12.5}}}, {"quantity": "a typical barrier, in eV", "methods_and_checks": ["Plane-wave PAW DFT in VASP 6.6.1, at Γ, in periodic amorphous cells with no surface, which a learned potential quenched or annealed and DFT relaxed. The learned potential PET-MAD searched the bonds, and r²SCAN+rVV10 repeated a few. The other methods are single points at its structures. A molecule H–Y splits across a bond M–X, to give M–Y and X–H. It reacts, with no second one to help it, and energies have no zero-point term. A top is a path's highest saddle, and its barrier counts from the lowest minimum found before it, inside the film. A lowest value is among the few bonds that DFT repeated, and a typical one is a mean over about three near the potential's median. Energies over the free gas include the strain of making room in a cell of fixed volume, which a surface would spare, and which can outweigh the bonds' own energies in a dense film or for a large molecule. At a metal, Y usually ends among several cations, of which M is only one and needn't be the nearest, so a film's different bonds can give much the same products. In a silicate X may have no second Si, so that the reaction there cuts no bridge between two Si. These reactions missed our thin check against measurements: the lowest energies of reaction were about 1.1 eV (530%) too low, the measured ones lay between our lowest and typical ones, and one of three orders was wrong. In small molecules all four functionals put such tops about 0.2 eV (15%) under CCSD(T)'s, so their agreement doesn't bound the error. A typical value is also unsure by about 0.2 eV (11 to 27%), from the choice of bonds. In films with a metal, a harder search moved values by up to 0.4 eV (about half their size), and a large molecule's typical ones by far more."], "members": [{"member": "H₂", "note": "It's over 3 bonds.", "r²SCAN+rVV10": 2.97, "r²SCAN": 2.97, "rev-vdW-DF2": 2.95, "PBE0-D3(BJ)": 3.01}, {"member": "NH₃", "note": "It's over 3 bonds.", "r²SCAN+rVV10": 2.46, "r²SCAN": 2.48, "rev-vdW-DF2": 2.35, "PBE0-D3(BJ)": 2.51}, {"member": "H₂O", "note": "It's over 3 bonds.", "r²SCAN+rVV10": 2.13, "r²SCAN": 2.16, "rev-vdW-DF2": 2.12, "PBE0-D3(BJ)": 2.23}, {"member": "CH₃OH", "note": "It's over 3 bonds.", "r²SCAN+rVV10": 1.92, "r²SCAN": 1.94, "rev-vdW-DF2": 1.88, "PBE0-D3(BJ)": 2.0}, {"member": "HF", "note": "It's over 3 bonds.", "r²SCAN+rVV10": 1.86, "r²SCAN": 1.88, "rev-vdW-DF2": 1.86, "PBE0-D3(BJ)": 2.01}, {"member": "H₂S", "note": "It's over 3 bonds. A doubt at one of them: At the top, the reacting atoms have a second imaginary vibration, of 255 cm⁻¹, so a lower structure may lie near.", "r²SCAN+rVV10": 2.74, "r²SCAN": 2.78, "rev-vdW-DF2": 2.77, "PBE0-D3(BJ)": 2.81}, {"member": "HCl", "note": "It's over 3 bonds.", "r²SCAN+rVV10": 1.96, "r²SCAN": 1.98, "rev-vdW-DF2": 1.95, "PBE0-D3(BJ)": 2.06}, {"member": "HBr", "note": "It's over 3 bonds.", "r²SCAN+rVV10": 1.8, "r²SCAN": 1.81, "rev-vdW-DF2": 1.79, "PBE0-D3(BJ)": 1.87}], "agreement": {"margin": 0.1, "all methods": {"on_each_member's_sign": {"agree": 8, "disagree": 0}, "on_each_pair's_order": {"agree": 23, "disagree": 0, "too_close_to_tell": 5}}, "r²SCAN against r²SCAN+rVV10": {"on_each_member's_sign": {"agree": 8, "disagree": 0}, "on_each_pair's_order": {"agree": 24, "disagree": 0, "too_close_to_tell": 4}, "mean_difference": 0.02, "mean_absolute_difference_as_percent_of_the_mean_size": 0.9, "mean_absolute_difference_in_changes_between_members_as_percent_of_their_mean_size": 2.6}, "rev-vdW-DF2 against r²SCAN+rVV10": {"on_each_member's_sign": {"agree": 8, "disagree": 0}, "on_each_pair's_order": {"agree": 23, "disagree": 0, "too_close_to_tell": 5}, "mean_difference": -0.0212, "mean_absolute_difference_as_percent_of_the_mean_size": 1.3, "mean_absolute_difference_in_changes_between_members_as_percent_of_their_mean_size": 8.4}, "PBE0-D3(BJ) against r²SCAN+rVV10": {"on_each_member's_sign": {"agree": 8, "disagree": 0}, "on_each_pair's_order": {"agree": 24, "disagree": 0, "too_close_to_tell": 4}, "mean_difference": 0.0825, "mean_absolute_difference_as_percent_of_the_mean_size": 3.7, "mean_absolute_difference_in_changes_between_members_as_percent_of_their_mean_size": 7.8}}}, {"quantity": "a typical energy of reaction, in eV", "methods_and_checks": ["Plane-wave PAW DFT in VASP 6.6.1, at Γ, in periodic amorphous cells with no surface, which a learned potential quenched or annealed and DFT relaxed. The learned potential PET-MAD searched the bonds, and r²SCAN+rVV10 repeated a few. The other methods are single points at its structures. A molecule H–Y splits across a bond M–X, to give M–Y and X–H. It reacts, with no second one to help it, and energies have no zero-point term. A top is a path's highest saddle, and its barrier counts from the lowest minimum found before it, inside the film. A lowest value is among the few bonds that DFT repeated, and a typical one is a mean over about three near the potential's median. Energies over the free gas include the strain of making room in a cell of fixed volume, which a surface would spare, and which can outweigh the bonds' own energies in a dense film or for a large molecule. At a metal, Y usually ends among several cations, of which M is only one and needn't be the nearest, so a film's different bonds can give much the same products. In a silicate X may have no second Si, so that the reaction there cuts no bridge between two Si. These reactions missed our thin check against measurements: the lowest energies of reaction were about 1.1 eV (530%) too low, the measured ones lay between our lowest and typical ones, and one of three orders was wrong. In small molecules all four functionals put such tops about 0.2 eV (15%) under CCSD(T)'s, so their agreement doesn't bound the error. A typical value is also unsure by about 0.2 eV (11 to 27%), from the choice of bonds. In films with a metal, a harder search moved values by up to 0.4 eV (about half their size), and a large molecule's typical ones by far more."], "members": [{"member": "H₂", "note": "It's over 3 bonds.", "r²SCAN+rVV10": 0.01, "r²SCAN": -0.14, "rev-vdW-DF2": 0.01, "PBE0-D3(BJ)": -0.02}, {"member": "NH₃", "note": "It's over 3 bonds.", "r²SCAN+rVV10": -0.67, "r²SCAN": -0.7, "rev-vdW-DF2": -0.61, "PBE0-D3(BJ)": -0.6}, {"member": "H₂O", "note": "It's over 3 bonds.", "r²SCAN+rVV10": -1.14, "r²SCAN": -1.21, "rev-vdW-DF2": -1.03, "PBE0-D3(BJ)": -1.01}, {"member": "CH₃OH", "note": "It's over 3 bonds.", "r²SCAN+rVV10": -1.27, "r²SCAN": -1.2, "rev-vdW-DF2": -1.16, "PBE0-D3(BJ)": -1.15}, {"member": "HF", "note": "It's over 3 bonds.", "r²SCAN+rVV10": -1.53, "r²SCAN": -1.62, "rev-vdW-DF2": -1.36, "PBE0-D3(BJ)": -1.36}, {"member": "H₂S", "note": "It's over 3 bonds.", "r²SCAN+rVV10": -0.62, "r²SCAN": -0.58, "rev-vdW-DF2": -0.57, "PBE0-D3(BJ)": -0.62}, {"member": "HCl", "note": "It's over 3 bonds.", "r²SCAN+rVV10": -1.0, "r²SCAN": -1.01, "rev-vdW-DF2": -0.92, "PBE0-D3(BJ)": -0.95}, {"member": "HBr", "note": "It's over 3 bonds.", "r²SCAN+rVV10": -0.92, "r²SCAN": -0.89, "rev-vdW-DF2": -0.86, "PBE0-D3(BJ)": -0.92}], "agreement": {"margin": 0.1, "all methods": {"on_each_member's_sign": {"agree": 7, "disagree": 0, "too_close_to_tell": 1}, "on_each_pair's_order": {"agree": 23, "disagree": 0, "too_close_to_tell": 5}}, "r²SCAN against r²SCAN+rVV10": {"on_each_member's_sign": {"agree": 7, "disagree": 0, "too_close_to_tell": 1}, "on_each_pair's_order": {"agree": 25, "disagree": 0, "too_close_to_tell": 3}, "mean_difference": -0.0262, "mean_absolute_difference_as_percent_of_the_mean_size": 6.8, "mean_absolute_difference_in_changes_between_members_as_percent_of_their_mean_size": 16.2}, "rev-vdW-DF2 against r²SCAN+rVV10": {"on_each_member's_sign": {"agree": 7, "disagree": 0, "too_close_to_tell": 1}, "on_each_pair's_order": {"agree": 26, "disagree": 0, "too_close_to_tell": 2}, "mean_difference": 0.08, "mean_absolute_difference_as_percent_of_the_mean_size": 8.9, "mean_absolute_difference_in_changes_between_members_as_percent_of_their_mean_size": 10.7}, "PBE0-D3(BJ) against r²SCAN+rVV10": {"on_each_member's_sign": {"agree": 7, "disagree": 0, "too_close_to_tell": 1}, "on_each_pair's_order": {"agree": 24, "disagree": 0, "too_close_to_tell": 4}, "mean_difference": 0.0638, "mean_absolute_difference_as_percent_of_the_mean_size": 8.0, "mean_absolute_difference_in_changes_between_members_as_percent_of_their_mean_size": 15.7}}}]}